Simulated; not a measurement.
{"formula": "KYCdCl6", "space_group": "P-31c", "property": "Bader charges", "method": {"name": "r²SCAN+rVV10, with Bader's analysis of the density", "program": "our DFT code", "known_error": "In our tests on over 100 crystals, our DFT code's and VASP's mean charges of an element differed by 0.01 e in the median, and by about 0.3 e at most, in perchlorates, where our DFT code's match a calculation with all the electrons."}, "notes": ["A Bader charge is not an oxidation state: in a salt it's usually smaller, and in an alloy it also counts how the atoms share the space.", "Our own script averages the atoms' charges, and gives any maximum of the density on a bond between two like atoms of a non-metal or metalloid to those atoms.", "The remaining notes are on the crystal's structure and ground state.", "The gap of a halide in r²SCAN+rVV10 is typically 25 to 35% too narrow, by our tests."], "structure": {"cell": {"a": 6.84, "c": 13.135}, "sites": [["K", "2b", 0, 0, 0], ["Y", "2c", "1/3", "2/3", 0.25], ["Cd", "2d", "2/3", "1/3", 0.25], ["Cl", "12i", -0.0011, 0.3687, 0.1354]], "relaxed_in": "r²SCAN+rVV10", "starting_structure": "a calculated one from the Alexandria database"}, "values": {"mean_charges_e": {"K": 0.88, "Y": 2.19, "Cd": 1.24, "Cl": -0.72}, "mean_basin_volumes_Å3": {"K": 21.7, "Y": 13.9, "Cd": 15.8, "Cl": 34.8}}, "ground_state": {"method": "r²SCAN+rVV10", "program": "our DFT code", "energy_above_hull_meV_per_atom": 24, "magnetic_order": "none"}, "notes_on_the_results": {"notes": ["The basins leave out 2% of the cell, where the density is under 0.001 electrons per bohr³."]}, "run_times": {"this_property": ["Our DFT code, r²SCAN+rVV10 single point with Bader charges (18 atoms, 75 k-points): 54 s on 4 vCPUs (Intel Xeon)."]}}